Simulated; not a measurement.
{"formula": "C32H16I2N8Sn", "space_group": "P-1", "property": "electric field gradients and quadrupole couplings", "method": {"name": "r²SCAN+rVV10", "program": "dft", "known_error": "In our tests on 74 crystals, 83 quadrupole couplings of various elements lay typically 10% from the measured ones, and within 25% four times in five, though small ones can be far off."}, "notes": ["The gradients are for atoms at rest. Vzz is the tensor's principal value of largest size. A coupling is the size of eQVzz/h, for the isotope's tabulated quadrupole moment Q (Stone, IAEA, INDC(NDS)-0833, 2021). A site's number counts its element's sites in the structure's order.", "Spin–orbit coupling is left out, which can move the gradients at and beside Sn and I. In our tests it moved some heavy elements' by next to nothing, and Bi's in Bi₂Se₃ by over half.", "Our tests had no ²H, and no ¹⁴N in a molecule. Where water or a CH₃, NH₃ or NH₄ group turns, a measured coupling is an average, and can be far smaller."], "caution": "The crystal's structure or ground state is in some doubt; see the notes after the results.", "values": {"sites": {"Sn": {"Vzz_1e21_V_per_m2": 13.1, "asymmetry": 0.17}, "C1": {"Vzz_1e21_V_per_m2": -2.26, "asymmetry": 0.57}, "C2": {"Vzz_1e21_V_per_m2": 3.18, "asymmetry": 0.12}, "C3": {"Vzz_1e21_V_per_m2": 2.29, "asymmetry": 0.55}, "C4": {"Vzz_1e21_V_per_m2": 2.99, "asymmetry": 0.09}, "C5": {"Vzz_1e21_V_per_m2": 2.37, "asymmetry": 0.54}, "C6": {"Vzz_1e21_V_per_m2": -2.25, "asymmetry": 0.6}, "C7": {"Vzz_1e21_V_per_m2": -2.3, "asymmetry": 0.57}, "C8": {"Vzz_1e21_V_per_m2": 3.34, "asymmetry": 0.08}, "C9": {"Vzz_1e21_V_per_m2": 3.05, "asymmetry": 0.14}, "C10": {"Vzz_1e21_V_per_m2": -2.3, "asymmetry": 0.6}, "C11": {"Vzz_1e21_V_per_m2": 2.27, "asymmetry": 0.61}, "C12": {"Vzz_1e21_V_per_m2": 2.32, "asymmetry": 0.58}, "C13": {"Vzz_1e21_V_per_m2": 3.35, "asymmetry": 0.19}, "C14": {"Vzz_1e21_V_per_m2": 3.09, "asymmetry": 0.05}, "C15": {"Vzz_1e21_V_per_m2": 3.13, "asymmetry": 0.08}, "C16": {"Vzz_1e21_V_per_m2": 3.08, "asymmetry": 0.06}, "N1": {"Vzz_1e21_V_per_m2": 4.26, "asymmetry": 0.31, "isotope": "14N", "quadrupole_coupling_size_MHz": 2.11, "highest_NQR_line_MHz": 1.74}, "N2": {"Vzz_1e21_V_per_m2": -9.63, "asymmetry": 0.07, "isotope": "14N", "quadrupole_coupling_size_MHz": 4.76, "highest_NQR_line_MHz": 3.65}, "N3": {"Vzz_1e21_V_per_m2": 4.2, "asymmetry": 0.15, "isotope": "14N", "quadrupole_coupling_size_MHz": 2.08, "highest_NQR_line_MHz": 1.63}, "N4": {"Vzz_1e21_V_per_m2": -9.43, "asymmetry": 0.1, "isotope": "14N", "quadrupole_coupling_size_MHz": 4.66, "highest_NQR_line_MHz": 3.61}, "H1": {"Vzz_1e21_V_per_m2": 2.81, "asymmetry": 0.05, "isotope": "2H", "quadrupole_coupling_size_MHz": 0.194, "highest_NQR_line_MHz": 0.148}, "H2": {"Vzz_1e21_V_per_m2": 2.89, "asymmetry": 0.06, "isotope": "2H", "quadrupole_coupling_size_MHz": 0.2, "highest_NQR_line_MHz": 0.153}, "H3": {"Vzz_1e21_V_per_m2": 2.81, "asymmetry": 0.06, "isotope": "2H", "quadrupole_coupling_size_MHz": 0.194, "highest_NQR_line_MHz": 0.148}, "H4": {"Vzz_1e21_V_per_m2": 2.9, "asymmetry": 0.04, "isotope": "2H", "quadrupole_coupling_size_MHz": 0.2, "highest_NQR_line_MHz": 0.152}, "H5": {"Vzz_1e21_V_per_m2": 2.85, "asymmetry": 0.06, "isotope": "2H", "quadrupole_coupling_size_MHz": 0.197, "highest_NQR_line_MHz": 0.151}, "H6": {"Vzz_1e21_V_per_m2": 2.78, "asymmetry": 0.04, "isotope": "2H", "quadrupole_coupling_size_MHz": 0.192, "highest_NQR_line_MHz": 0.146}, "H7": {"Vzz_1e21_V_per_m2": 2.85, "asymmetry": 0.06, "isotope": "2H", "quadrupole_coupling_size_MHz": 0.197, "highest_NQR_line_MHz": 0.151}, "H8": {"Vzz_1e21_V_per_m2": 2.87, "asymmetry": 0.04, "isotope": "2H", "quadrupole_coupling_size_MHz": 0.199, "highest_NQR_line_MHz": 0.151}, "I": {"Vzz_1e21_V_per_m2": 40.7, "asymmetry": 0.01, "Vzz_axis": "towards a neighbouring Sn", "isotope": "127I", "quadrupole_coupling_size_MHz": 677, "highest_NQR_line_MHz": 203}}}, "structure": {"cell": {"a": 7.532, "b": 8.403, "c": 11.694, "alpha": 73.26, "beta": 75.07, "gamma": 85.9}, "sites": [["Sn", "1a", 0, 0, 0], ["C", "2i", -0.003, 0.2291, 0.16], ["C", "2i", 0.0253, 0.6645, 0.6494], ["C", "2i", 0.0645, 0.7703, 0.7118], ["C", "2i", 0.1011, 0.7036, 0.5229], ["C", "2i", 0.18, 0.9102, 0.649], ["C", "2i", 0.1902, 0.9951, 0.7389], ["C", "2i", 0.1941, 0.325, 0.9597], ["C", "2i", 0.2153, 0.8426, 0.4605], ["C", "2i", 0.257, 0.9469, 0.5229], ["C", "2i", 0.2718, 0.2294, 0.7898], ["C", "2i", 0.3239, 0.4427, 0.8651], ["C", "2i", 0.3705, 0.3837, 0.7597], ["C", "2i", 0.4047, 0.5859, 0.8656], ["C", "2i", 0.4246, 0.3888, 0.3461], ["C", "2i", 0.4973, 0.4664, 0.6539], ["C", "2i", 0.4697, 0.3303, 0.2414], ["N", "2i", 0.0874, 0.9039, 0.8507], ["N", "2i", 0.1175, 0.3344, 0.0731], ["N", "2i", 0.1708, 0.2016, 0.9092], ["N", "2i", 0.2777, 0.1376, 0.7135], ["H", "2i", 0.0621, 0.4436, 0.3014], ["H", "2i", 0.0726, 0.626, 0.4698], ["H", "2i", 0.2717, 0.8679, 0.3619], ["H", "2i", 0.3471, 0.053, 0.4754], ["H", "2i", 0.325, 0.322, 0.4281], ["H", "2i", 0.3715, 0.6301, 0.9471], ["H", "2i", 0.4036, 0.2188, 0.2428], ["H", "2i", 0.4638, 0.5837, 0.4245], ["I", "2i", 0.275, 0.8301, 0.1163]], "relaxed_in": "r²SCAN+rVV10", "starting_structure": "a measured one from the Crystallography Open Database"}, "ground_state": {"method": "r²SCAN+rVV10", "program": "dft", "energy_above_hull_meV_per_atom": 216, "magnetic_order": "none"}, "notes_on_the_results": {"notes": ["By Löwdin's projections, I's p orbital along the axis of Vzz holds 1.59 electrons, and the two across it 1.93 each on average. These counts move charge from anions to cations, so they compare only between sites with like neighbours, and to about 0.03 electron. In our tests such counts followed large changes of a gradient, but not always those of about 10%.", "The remaining notes are on the crystal's structure and ground state.", "In our tests on crystals of molecules, so narrow a gap in r²SCAN+rVV10 was typically 25 to 40% narrower than HSE06's, which may itself be too narrow."]}, "run_times": {"this_property": ["r²SCAN+rVV10 single point with electric field gradients (59 atoms, 72 k-points): 56 s on 16 vCPUs (Intel Xeon).", "r²SCAN+rVV10 single point (59 atoms, 72 k-points): 38 s on 16 vCPUs (AMD EPYC).", "Together these used 25 vCPU-minutes."]}}